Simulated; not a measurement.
{"material": "amorphous Ta₉₁W₉ oxide", "family": "optical oxide films and glasses", "design": {"base": "Ta", "second": "W", "second_percent": 9, "third": null, "third_percent": 0, "fourth": null, "fourth_percent": 0}, "nominal_atomic_percent": {"O": 71.79, "Ta": 25.67, "W": 2.54}, "method": "The learned potential PET-MAD-S 1.6 cooled 6 melts of about 101 atoms (starting temperature 4000 to 4400 K) at 88 to 98 K/ps, with its pressure corrected to DFT's, to 45% of their starting temperature, and then to 300 K in a few ps. r²SCAN+rVV10 then relaxed each glass's atoms and volume at 0 K. Springs kept the hot anions from pairing. So fast a quench leaves more disorder than a real glass has, and the composition may really crystallise or unmix. VASP then calculated the cells in r²SCAN+rVV10 at one k-point, without spin. A cell counts as relaxed if no force is over 0.15 eV/Å. A learned potential proposes how the ions follow a strain or a field, and directions in which it slides are pinned. That can leave one cell's modulus a fifth too high. The moduli are Voigt's averages, an upper bound. Neighbours are counted within 1.32 times the cation's usual distance to its three nearest anions, and their means are over the cations. The mean bond length averages each kind of bond's median. The formation energy is from the elements' crystals and molecules, whose runs had their own cutoff and k-meshes, with no correction. The electrons' responses are plain r²SCAN's. The spectrum is of independent electrons on a finer mesh, with the empty bands raised by HSE06's shift. Tauc's line is fitted where α is 30,000 to 200,000 per cm, and no gap is given where it ends well below the cells' lowest transitions. The index is at 633 nm, from ε∞ in a finite field, with that spectrum's dispersion.", "check_against_measurements": {"summary": "Against measurements on dense films and bulk glasses of oxides and oxynitrides, this method's mean error, and its root-mean-square error in a change, were: density 1% low and 5% (45 cases); Young's modulus 18% low and 21% (29 cases); index 1% high and 3% (34 cases); dielectric constant κ 3% low and 37% (76 cases); Tauc gap 13% low and 23% (31 cases, and 1 with no value). Over amorphous materials of all sorts, they were 1% high and 2% for 50 bond lengths, and 1% high and 13% for 53 coordination numbers. No formation energy or thermal conductivity was compared.", "properties": {"density": {"bar": "met", "least_change_taken_as_resolved": "12%"}, "Young's modulus": {"bar": "missed, with an error in a change of 21% (23% among films), against a bar of 11% and 64% for predicting no change", "least_change_taken_as_resolved": "26%"}, "refractive index": {"bar": "missed, with an error in a change of 4.1% among films, against a bar of 3.5% and 19% for predicting no change", "least_change_taken_as_resolved": "7%"}, "dielectric constant κ": {"bar": "missed, with an error in a change of 37% (45% among films), against a bar of 15% and 90% for predicting no change", "least_change_taken_as_resolved": "57%"}, "Tauc gap": {"bar": "missed, with an error in a change of 23%, against a bar of 9% and 39% for predicting no change", "least_change_taken_as_resolved": "26%"}, "mean bond length": {"bar": "missed, with an error in a change of 2.7% among films, against a bar of 2% and 22% for predicting no change", "least_change_taken_as_resolved": "4%"}, "mean coordination number": {"bar": "missed, with an error in a change of 13% (15% among films), against a bar of 10% and 69% for predicting no change", "least_change_taken_as_resolved": "17%"}}}, "density_g_per_cm3": {"mean": 7.255, "standard_error": 0.124, "cells": 6}, "youngs_modulus_gpa": {"mean": 87.93, "standard_error": 3.061, "cells": 6}, "refractive_index": {"mean": 2.078, "standard_error": 0.016, "cells": 4}, "static_dielectric_constant": {"mean": 18.213, "standard_error": 0.691, "cells": 4}, "tauc_gap_ev": {"mean": 4.427, "standard_error": 0.062, "cells": 4}, "mean_coordination": {"mean": 5.643, "standard_error": 0.026, "cells": 6}, "mean_bond_length_angstrom": {"mean": 1.947, "standard_error": 0.003, "cells": 6}, "formation_energy_ev_per_atom": {"mean": -2.948, "standard_error": 0.009, "cells": 6}, "reuss_lower_bound_on_youngs_modulus_gpa": 75.553, "neighbours": {"O": {"Ta": {"number": 2.037, "median_distance_angstrom": 1.955}, "W": {"number": 0.182, "median_distance_angstrom": 1.866}}, "Ta": {"O": {"number": 5.679, "median_distance_angstrom": 1.955}}, "W": {"O": {"number": 5.267, "median_distance_angstrom": 1.866}}}, "spectrum": {"note": "Near and below the gap it includes the defect states that so fast a quench leaves.", "photon_energy_ev": [3.4, 3.9, 4.4, 4.9, 5.4, 5.9, 6.4, 6.9, 7.4], "epsilon_2": [0.0, 0.0, 0.031, 0.549, 2.287, 4.223, 5.465, 5.51, 5.089]}, "notes_on_the_results": {"remarks": ["HSE06's highest filled and lowest empty levels at Γ, which may be a defect's, lie 4.21, 4.33, 4.42, 4.45 eV apart in the cells. It puts the six levels on each side of the gap 1.05 eV further apart, on average, than r²SCAN does.", "Tauc's line is fitted to the cells' mean r²SCAN spectrum of independent electrons, raised by that much, where α is 30,000 to 200,000 cm⁻¹. α first reaches 10,000 cm⁻¹ at 4.55 eV and 100,000 cm⁻¹ at 5.15 eV.", "The cells' own indices are 2.052, 2.113, 2.048, 2.099, and those cells' mean density is 7.125 g/cm³."]}, "run_times": ["melt and quench on the learned potential PET-MAD-S 1.6 (with VASP's single points, to correct its pressure), 6 runs (99 to 103 atoms): 4,504 to 9,503 s each on 4 vCPUs (AMD EPYC, Intel Xeon).", "r²SCAN+rVV10 relaxation in VASP, 6 runs (99 to 103 atoms): 694 to 1,846 s each on 16 vCPUs (AMD EPYC).", "r²SCAN response to a field in VASP, 4 runs (99 to 103 atoms): 3,461 to 5,263 s each on 16 vCPUs (AMD EPYC).", "r²SCAN+rVV10 force constants in VASP, 4 runs (99 to 103 atoms): 718 to 1,386 s each on 16 vCPUs (AMD EPYC).", "r²SCAN+rVV10 elastic constants in VASP, 6 runs (99 to 103 atoms): 1,139 to 4,936 s each on 16 vCPUs (AMD EPYC, Intel Xeon).", "HSE06 levels in VASP, 4 runs (99 to 103 atoms): 262 to 632 s each on 16 vCPUs (AMD EPYC, Intel Xeon).", "r²SCAN optical spectrum in VASP, 4 runs (99 to 103 atoms): 695 to 1,998 s each on 16 vCPUs (AMD EPYC).", "r²SCAN response to a field in VASP (again, by damped steps, as the Born charges had missed their sum rule), 2 runs (99 to 103 atoms): 3,632 to 6,047 s each on 16 vCPUs (AMD EPYC, Intel Xeon)."]}